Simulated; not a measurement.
{"title": "HF breaking the last Si–O back bond of (*O)SiF₃, with a second HF as the proton's relay, on amorphous Si₂N₂O with 1.7 NH₂, 3.4 OH and 3.4 NH per nm² (after 2 HF), at site 1", "sort": "cleavage of the last back bond", "process": "chemical etching, by neutral molecules or atoms in a vacuum, with no ions, light or solvent", "equation": "(*O)SiF₃ + HF(g) + HF(g) → *OH + HF(g) + SiF₄(g)", "notation": "A star marks an atom that is bound to the rest of the solid, a dot a dangling bond, and (g) one molecule or atom in the gas.", "surface": "amorphous Si₂N₂O with 1.7 NH₂, 3.4 OH and 3.4 NH per nm². On the reacting Si atom, F took the place of OH. The surface had already been through (*NH)₂(*O)SiF + HF(g) → (*NH)(*O)SiF₂ + *NH₂. Then came (*NH)(*O)SiF₂ + HF(g) → (*O)SiF₃···*NH₂. Each earlier step gave the lowest such product that a search found, whatever its barrier. The reacting atom also has a dative bond to *NH₂, which the step's equation leaves out. The values are those of this slab's site 1 alone, and a glass's other sites can differ widely, even with the same formula.", "molecules": ["HF, hydrogen fluoride"], "series": [{"series": "A molecule breaks one of a surface atom's bonds (the etchant: HF; the surface: amorphous Si₂N₂O with 1.7 NH₂, 3.4 OH and 3.4 NH per nm²; the site: 1; the bond: to *O (a back bond); the atom's end groups: F₃; the atom's bonds to the solid: 1; the earlier steps: 2 × HF)", "what_changes": "the proton's relay", "here": "HF"}, {"series": "A molecule breaks one of a surface atom's bonds (the etchant: HF; the proton's relay: HF; the atom's end groups: F₃; the atom's bonds to the solid: 1; the earlier steps: 2 × HF; the kind of bond: one to the solid)", "what_changes": "the surface and its site", "here": "amorphous Si₂N₂O with 1.7 NH₂, 3.4 OH and 3.4 NH per nm²; site 1; (*O)SiF₃; bond to *O (a back bond)"}, {"series": "A molecule breaks one of a surface atom's bonds (the etchant: HF; the proton's relay: HF; the surface: amorphous Si₂N₂O with 1.7 NH₂, 3.4 OH and 3.4 NH per nm²; the site: 1; the atom's end groups at first: F; the kind of bond: one to the solid; the earlier steps' gas: HF)", "what_changes": "the number of earlier steps on that atom, and where an atom has unlike bonds the one that breaks", "here": "2, (*O)SiF₃, bond to *O (a back bond)"}], "method": {"slab": "The slab was cut from a glass that learned NEP potentials quenched from the melt, and that r²SCAN+rVV10 relaxed to zero stress. Its lower part is held, and the cut bonds there are capped with H. The learned PET-MAD-S 1.6 annealed both the glass and the slab's top, and r²SCAN+rVV10 then chose among several forms. For this record DFT relaxed all but the 43 held atoms of the slab's 118 (Si₃₅N₃₈H₂₅O₁₇F₃), in a periodic cell of 10.92 by 10.79 Å at 90° (1.18 nm²) that is 30 Å high. The cell's sides and the held atoms' places were set beforehand, with our DFT code, another plane-wave PAW code.", "dft": "Plane-wave PAW DFT in VASP 6.6.1, with a cutoff of 500 eV, the Γ point alone, Gaussian smearing of 0.01 eV and a dipole correction. Each gas is one molecule in a box, at the same cutoff. The PAW datasets are VASP's F_GW_new, H_GW, N_GW_new, O_GW_new and Si, whose projectors are applied in real space on slabs. Structures were converged on r²SCAN+rVV10's own forces, to 0.03 eV/Å unless a doubt says otherwise, by our optimiser, in which a learned potential only chooses the next point. Each energy is then a single point from a fresh start, with its total moment held at a whole number. Where a closed shell on a slab had orbitals that polarise easily, or a narrow gap, a start with opposed moments was tried too, and a triplet if that won, if the gap was narrow or, in r²SCAN+rVV10, if one atom had filled and empty levels close together. A molecule with a small gap was tried at other total moments. Other methods began from r²SCAN+rVV10's moments, and on a slab kept an open shell's total. The lowest state is given, and that search can miss a lower one. The values in HSE06-D3(BJ), rev-vdW-DF2 and RPBE are such single points on r²SCAN+rVV10's structures, and not those methods' own minima or saddles. RPBE has no dispersion term, so can put a state that dispersion binds, as it does a large adsorbed molecule, far too high. Short launches in RPBE start each run, seed its spins, and print the charges of r²SCAN+rVV10's orbitals, which they then hold still. Their energies and forces, of which VASP can warn, aren't used. HSE06's exact exchange is on VASP's coarser grid (PRECFOCK = Fast), which by an estimate puts about 1% of such cases off by 0.02 to 0.05 eV, or over 10% of a small value.", "search": "Paths were searched with the potential PET-MAD (PET-MAD-S 1.6, learned from r²SCAN without spin), with D3(BJ) added. From 1 choice of reacting atoms it relaxed 215 poses with the bonds half made, tried to climb from 29 of them to saddles, and drove the bonds from 16 other starts, and found 14 paths, repeats included. 3 of the lowest paths were then tried in DFT. The record gives one that runs downhill from the gas if there is one, and otherwise the lowest, preferring those without side reactions. Each saddle has a negative curvature in DFT, and was followed down on both sides. A lower path, or another reaction altogether, may exist. Any barrier between the gas and the path's start wasn't searched for in DFT. Beside those counts, a second search from 34 new starts, with another learned potential, offered DFT one further path. The lowest product was also sought by a second search, from new starts. Adsorbed forms were then sought again, by 350 relaxations on PET-MAD, this time also keeping those in which a proton passes to a base. Some began on the nearby NH₂ groups, which was only tried for hydrogen halides. DFT relaxed 4 of the new forms, which gave the adsorbed complex.", "zero_point_terms": "They are harmonic, from the vibrations of 14 atoms at and around the reacting bonds, with all the others held. DFT's are from central differences of 0.03 Å, which soften the turning of an X–H, so that a free H₂'s or HF's reads up to about 200i cm⁻¹. "}, "known_errors": ["Where 17 saddles from the same search were set against experiments, mostly for small molecules on silicon and metals, r²SCAN+rVV10's energy from the gas was off by 0.38 eV on average (70% of their mean size), and too low in 16. Against seven measured activation energies of eliminations from silanes, halodisilanes and germanes in the gas, r²SCAN+rVV10 with zero-point terms was off by 0.18 eV on average (8%), and missed our mark on the changes between like reactions (0.28 eV off, or about 100% of their mean size). On those molecules ωB97M-V (7%) and CCSD(T) (5%) met our marks. The highest step of one atom's removal didn't predict the measured activation energies of eight whole etches of Si and SiO₂, and missed our mark. Three of those, all by halogens or their atoms, had a stage for which no path to a stable product was found, and the other five were off by 0.8 eV on average (about 80%). These checks, and any counts of repeated searches, are from calculations in our DFT code, another code. The quickest 26 of 28 steps that were searched afresh in both codes had the same sort of outcome, though in one a search found only a part of the path. Their r²SCAN+rVV10 barriers and other energies differed by a mean 0.018 eV (under 2%), and by at most 0.05 eV but for two reaction energies (0.13 and 0.28 eV), whose searches probably found different products. The other 2 weren't compared.", "In a random 44 steps with a whole barrier, a harder search from another seed moved that by a mean 0.04 eV (3%), and lowered no highest saddle by over 0.05 eV, but in two it found only a barrier 0.3 or 0.5 eV (5 or 48%) higher. Of eight with a partial or stray path, it lowered one by 1.05 eV (75% of those barriers' mean). Of 11 with no barrier, it gave a saddle in one. ", "Energies are electronic ones, extrapolated to no smearing, with no zero-point, thermal or entropy terms and no spin–orbit coupling. They hold for this slab and coverage, and the slab's size wasn't varied for this case.", "A lower adsorbed form may still lie nearby. ", "A surface that earlier steps prepared may not be in its lowest form. "], "doubts": ["This is one patch of 1.2 nm² of one glass, whose sites differ from each other and from other patches'. Its top has tetrahedra that share an edge, which may be unusually reactive.", "Some of these results are doubtful; see the notes after them."], "reacting_bonds": {"mechanism_searched": "The reacting Si atom gains F, and the O atom from which it parts gains H. The proton goes by way of a second HF, which takes it and gives up one of its own.", "site_and_mechanism": "by a relay", "bonds_to_form": ["Si82–F119", "F121–H120", "O69–H122"], "bonds_to_break": ["F119–H120", "F121–H122", "Si82–O69"], "bonds_free_to_break_or_stay": ["Si82–N85"]}, "outcome": "Two saddles were found on the path. On its path the second molecule reacts by itself, and relays no proton, and the first only takes its place afterwards.", "values": [{"quantity": "barrier", "definition": "The energy of saddle 1 less that of the adsorbed complex. It's the path's largest rise from a minimum to a later saddle. The path itself starts 1.62 eV above the latter, and no barrier between those two was calculated.", "eV": {"r²SCAN+rVV10": 1.79, "HSE06-D3(BJ)": 1.92, "rev-vdW-DF2": 1.81, "RPBE": 2.0}, "agreement": "The slab's 3 methods with dispersion span 0.13 eV, or 7% of r²SCAN+rVV10's value.", "zero_point_term_to_add_eV": {"r²SCAN+rVV10": -0.08}}, {"quantity": "saddle's energy from the gas", "definition": "The energy of saddle 1 less that of the reactants apart. It's negative where the saddle lies below the gas's level.", "eV": {"r²SCAN+rVV10": 0.04, "HSE06-D3(BJ)": 0.31, "rev-vdW-DF2": 0.15, "RPBE": 0.95}, "agreement": "The slab's 3 methods with dispersion agree on the sign, and span 0.27 eV. RPBE, without dispersion, has the same sign as r²SCAN+rVV10.", "zero_point_term_to_add_eV": {"r²SCAN+rVV10": 0.13}}, {"quantity": "reverse barrier", "definition": "The energy of saddle 1 less that of the path's end. It's the largest such rise on the way back from the path's end.", "eV": {"r²SCAN+rVV10": 1.43, "HSE06-D3(BJ)": 1.53, "rev-vdW-DF2": 1.4, "RPBE": 1.95}, "agreement": "The slab's 3 methods with dispersion span 0.13 eV, or 9% of r²SCAN+rVV10's value.", "zero_point_term_to_add_eV": {"r²SCAN+rVV10": -0.06}}, {"quantity": "adsorption energy", "definition": "The energy of the adsorbed complex less that of the reactants apart. It's negative where the gas binds, and includes a proton's move to a base. Only places near the reacting sites were searched.", "eV": {"r²SCAN+rVV10": -1.75, "HSE06-D3(BJ)": -1.61, "rev-vdW-DF2": -1.66, "RPBE": -1.05}, "agreement": "The slab's 3 methods with dispersion agree on the sign, and span 0.14 eV, or 8% of r²SCAN+rVV10's value. RPBE, without dispersion, has the same sign as r²SCAN+rVV10.", "zero_point_term_to_add_eV": {"r²SCAN+rVV10": 0.21}}, {"quantity": "reaction energy", "definition": "The energy of the products apart less that of the reactants apart. It's negative where the step releases energy. The surface after was relaxed from this path's end, and may not be in its lowest form.", "eV": {"r²SCAN+rVV10": -0.58, "HSE06-D3(BJ)": -0.5, "rev-vdW-DF2": -0.6, "RPBE": -1.51}, "agreement": "The slab's 3 methods with dispersion agree on the sign, and span 0.10 eV, or 17% of r²SCAN+rVV10's value. RPBE, without dispersion, has the same sign as r²SCAN+rVV10.", "zero_point_term_to_add_eV": {"r²SCAN+rVV10": 0.05}}, {"quantity": "reaction energy to the lowest product found", "definition": "The same equation's energy, to the lowest product of a separate search over sites and conformers, which a learned potential proposed and DFT relaxed. No path to that product was calculated. This case's series take this value. Its route or site: by a relay. In it O69 is bonded to H122 and Si64; N85 is bonded to H118, H99 and Si73; H122 is bonded to O69.", "eV": {"r²SCAN+rVV10": -0.69, "HSE06-D3(BJ)": -0.63, "rev-vdW-DF2": -0.73, "RPBE": -1.64}, "agreement": "The slab's 3 methods with dispersion agree on the sign, and span 0.10 eV, or 14% of r²SCAN+rVV10's value. RPBE, without dispersion, has the same sign as r²SCAN+rVV10."}, {"quantity": "reaction energy before anything leaves", "definition": "The energy of the path's end less that of the reactants apart.", "eV": {"r²SCAN+rVV10": -1.39, "HSE06-D3(BJ)": -1.22, "rev-vdW-DF2": -1.25, "RPBE": -1.0}, "agreement": "The slab's 3 methods with dispersion agree on the sign, and span 0.17 eV, or 12% of r²SCAN+rVV10's value. RPBE, without dispersion, has the same sign as r²SCAN+rVV10.", "zero_point_term_to_add_eV": {"r²SCAN+rVV10": 0.19}}, {"quantity": "desorption energy of what leaves", "definition": "The energy of the products apart less that of the path's end. It includes the surface's relaxation afterwards, and no barrier to it was searched for.", "eV": {"r²SCAN+rVV10": 0.81, "HSE06-D3(BJ)": 0.71, "rev-vdW-DF2": 0.65, "RPBE": -0.51}, "agreement": "The slab's 3 methods with dispersion agree on the sign, and span 0.16 eV, or 20% of r²SCAN+rVV10's value. RPBE, without dispersion, has the opposite sign to r²SCAN+rVV10.", "zero_point_term_to_add_eV": {"r²SCAN+rVV10": -0.13}}], "rate_constants": {"about": "log₁₀ of rates in s⁻¹ over one saddle at one site, by harmonic transition-state theory. Each takes its method's energies, and r²SCAN+rVV10's quantum vibrations of the atoms that the zero-point terms cover, with those under 50 cm⁻¹ raised to that. The spread is that of the methods with dispersion. It isn't the whole error, since tunnelling, other paths, anharmonic motion and the other atoms' entropy are left out. None is given where a barrier is too low for the theory, or from a molecule that the method binds by under 3kT. They haven't been checked against measurements, and aren't rates of growth or etching.", "tables": [{"of": "From the adsorbed complex over saddle 1. ", "rates": [{"celsius": 25, "log10_per_second": {"r²SCAN+rVV10": -16.3, "HSE06-D3(BJ)": -18.5, "rev-vdW-DF2": -16.7, "RPBE": -19.8}, "spread_in_decades": 2.2}, {"celsius": 250, "log10_per_second": {"r²SCAN+rVV10": -3.6, "HSE06-D3(BJ)": -4.9, "rev-vdW-DF2": -3.9, "RPBE": -5.7}, "spread_in_decades": 1.3}, {"celsius": 600, "log10_per_second": {"r²SCAN+rVV10": 3.2, "HSE06-D3(BJ)": 2.4, "rev-vdW-DF2": 3.0, "RPBE": 2.0}, "spread_in_decades": 0.8}]}, {"of": "Backwards from the path's end over saddle 1. The molecule can desorb instead, so this doesn't rank gases by how readily they react.", "rates": [{"celsius": 25, "log10_per_second": {"r²SCAN+rVV10": -11.5, "HSE06-D3(BJ)": -13.2, "rev-vdW-DF2": -11.1, "RPBE": null}, "spread_in_decades": 2.1}, {"celsius": 250, "log10_per_second": {"r²SCAN+rVV10": -1.6, "HSE06-D3(BJ)": -2.6, "rev-vdW-DF2": -1.4, "RPBE": null}, "spread_in_decades": 1.2}, {"celsius": 600, "log10_per_second": {"r²SCAN+rVV10": 3.6, "HSE06-D3(BJ)": 3.0, "rev-vdW-DF2": 3.8, "RPBE": null}, "spread_in_decades": 0.8}]}]}, "notes": ["In the adsorbed complex a proton is already shared or has passed to a base, and no other bond has changed. That is the lowest state found before the highest saddle.", "Where two minima follow each other on the path, the saddle between them wasn't located. They can differ in conformation or in bonding."], "states": {"about": "All of these are r²SCAN+rVV10's, unless a key names another method. An atom's number is its place in the cell, and a bonded neighbour is any atom within about 1.3 times the sum of the covalent radii, which at a saddle can be a mere contact. Energies count from the surface before the step, with any arriving gas far away. An imaginary wavenumber is from DFT's curvature along a direction that the optimiser's model gave, so its size is roughly a lower limit. Stiff vibrations are the harmonic ones above 1300 cm⁻¹, of the atoms around the reacting bonds alone. A slab's gap and edges are those of the whole thin slab at its k-points, surface states and underside included, so they aren't the material's own. Where a molecule has no bound empty level, its LUMO is a state of its box. The dipole is the whole cell's, and is positive where its positive end is on top. Bader's charges are from VASP's smooth valence density, in basins that critic2 found, and in tests lay up to 0.23 e from those of our DFT code (about 6% of Si's, and 10% of H's). ", "in_order": [{"state": "the surface before the step", "is": "a minimum", "lengths_Å": {"Si82–O69": 1.69, "Si82–N85": 1.88}, "stiff_vibrations_per_cm": [1437, 1597, 2080, 3443], "bonded_neighbours_Å": {"O69": "Si64 1.62, Si82 1.69", "Si82": "F115 1.60, F114 1.65, F117 1.65, O69 1.69, N85 1.88", "N85": "H118 1.02, H99 1.11, Si73 1.77, Si82 1.88"}, "bader_charges_e": {"O69": -1.62, "Si82": 3.27, "N85": -1.8}, "gap_eV": {"r²SCAN+rVV10": 4.47, "HSE06-D3(BJ)": 5.27}, "band_edges_from_the_vacuum_eV": {"r²SCAN+rVV10": {"highest_filled": -5.82, "lowest_empty": -1.35}, "HSE06-D3(BJ)": {"highest_filled": -6.49, "lowest_empty": -1.22}}, "dipole_e_Å": -0.26, "angles_deg": {"Si82–O69–Si64": 126}}, {"state": "the first arriving gas", "is": "a molecule of HF", "lengths_Å": {"F119–H120": 0.92}, "stiff_vibrations_per_cm": [4055], "bonded_neighbours_Å": {"F119": "H120 0.92", "H120": "F119 0.92"}, "bader_charges_e": {"F119": -0.77, "H120": 0.77}, "homo_lumo_gap_eV": {"r²SCAN+rVV10": 9.72, "HSE06-D3(BJ)": 10.73}}, {"state": "the second arriving gas", "is": "a molecule of HF", "lengths_Å": {"F121–H122": 0.92}, "stiff_vibrations_per_cm": [4055], "bonded_neighbours_Å": {"F121": "H122 0.92", "H122": "F121 0.92"}, "bader_charges_e": {"F121": -0.77, "H122": 0.77}, "homo_lumo_gap_eV": {"r²SCAN+rVV10": 9.72, "HSE06-D3(BJ)": 10.73}}, {"state": "the adsorbed complex", "is": "a minimum off the path, the lowest that was found before the step's heavy atoms react, which may lie at another site", "energy_eV": -1.75, "lengths_Å": {"F121–H120": 1.02, "F119–H120": 1.32, "F121–H122": 2.35, "H122–N111": 1.02, "F119–H113": 1.47}, "stiff_vibrations_per_cm": [1449, 1595, 2056, 2357, 3337, 3440], "bonded_neighbours_Å": {"N111": "H112 1.02, H122 1.02, H113 1.08, Si84 1.81", "H113": "N111 1.08", "F119": "none", "H120": "F121 1.02", "F121": "H120 1.02", "H122": "N111 1.02"}, "bader_charges_e": {"N111": -1.56, "H113": 0.6, "F119": -0.79, "H120": 0.75, "F121": -0.81, "H122": 0.51, "sum over the atoms from the gas": -0.34}, "gap_eV": {"r²SCAN+rVV10": 4.49, "HSE06-D3(BJ)": 5.28}, "dipole_e_Å": -0.49, "other_bonds_since_the_reactants": "N111–H122 formed"}, {"state": "the path's start", "is": "a minimum", "energy_eV": -0.13, "lengths_Å": {"Si82–F119": 3.73, "F121–H120": 2.44, "O69–H122": 2.36, "F119–H120": 0.95, "F121–H122": 0.98, "Si82–O69": 1.76, "Si82–N85": 1.8}, "other_bonds_since_the_reactants": "N81–H99 and Si82–F121 formed, and N85–H99 parted"}, {"state": "saddle 1", "is": "a saddle", "energy_eV": 0.04, "lengths_Å": {"Si82–F119": 3.7, "F121–H120": 2.56, "O69–H122": 1.39, "F119–H120": 0.95, "F121–H122": 1.05, "Si82–O69": 1.89, "Si82–N85": 1.8}, "angles_deg": {"H120–F119–Si82": 13, "O69–Si82–F119": 110, "N85–Si82–F119": 134, "F119–H120–F121": 121, "H122–F121–H120": 119, "F121–H122–O69": 135, "Si82–O69–H122": 76}, "imaginary_wavenumber_per_cm": 365, "stiff_vibrations_per_cm": [1318, 2093, 3033, 3386, 3446], "bonded_neighbours_Å": {"O69": "Si64 1.63, Si82 1.89", "Si82": "F115 1.63, F117 1.64, F114 1.69, F121 2.01, N85 1.80, O69 1.89", "N85": "H118 1.02, Si73 1.71, Si82 1.80", "F119": "H120 0.95", "H120": "F119 0.95", "F121": "H122 1.05, Si82 2.01", "H122": "F121 1.05"}, "bader_charges_e": {"O69": -1.57, "Si82": 3.27, "N85": -1.95, "F119": -0.8, "H120": 0.78, "F121": -0.82, "H122": 0.73}, "gap_eV": {"r²SCAN+rVV10": 4.45, "HSE06-D3(BJ)": 5.25}, "dipole_e_Å": -0.83, "other_bonds_since_the_reactants": "N81–H99 formed, and N85–H99 parted"}, {"state": "intermediate 1", "is": "a minimum", "energy_eV": -1.22, "lengths_Å": {"Si82–F119": 3.76, "F121–H120": 2.76, "O69–H122": 0.97, "F119–H120": 0.97, "F121–H122": 2.07, "Si82–O69": 3.12, "Si82–N85": 1.84}, "other_bonds_since_the_reactants": "N81–H99 and Si82–F121 formed, and N85–H99 parted"}, {"state": "intermediate 2", "is": "a minimum", "energy_eV": -1.35, "lengths_Å": {"Si82–F119": 3.87, "F121–H120": 2.71, "O69–H122": 0.98, "F119–H120": 0.95, "F121–H122": 1.62, "Si82–O69": 3.41, "Si82–N85": 1.75}, "other_bonds_since_the_reactants": "N81–H99 and Si82–F121 formed, and N85–H99 parted"}, {"state": "saddle 2", "is": "a saddle", "energy_eV": -0.17, "lengths_Å": {"Si82–F119": 1.93, "F121–H120": 1.19, "O69–H122": 0.97, "F119–H120": 1.11, "F121–H122": 1.82, "Si82–O69": 3.37, "Si82–N85": 1.83}, "angles_deg": {"H120–F119–Si82": 79, "O69–Si82–F119": 109, "N85–Si82–F119": 85, "F119–H120–F121": 145, "H122–F121–H120": 134, "F121–H122–O69": 153, "Si82–O69–H122": 48}, "imaginary_wavenumber_per_cm": 336, "stiff_vibrations_per_cm": [1401, 1799, 3099, 3382, 3623], "bonded_neighbours_Å": {"O69": "H122 0.97, Si64 1.62", "Si82": "F117 1.61, F115 1.62, F114 1.64, F119 1.93, F121 2.12, N85 1.83", "N85": "H118 1.03, Si73 1.72, Si82 1.83", "F119": "H120 1.11, Si82 1.93", "H120": "F119 1.11, F121 1.19", "F121": "H120 1.19, Si82 2.12", "H122": "O69 0.97"}, "bader_charges_e": {"O69": -1.48, "Si82": 3.26, "N85": -1.92, "F119": -0.8, "H120": 0.73, "F121": -0.81, "H122": 0.68}, "gap_eV": {"r²SCAN+rVV10": 4.47, "HSE06-D3(BJ)": 5.28}, "dipole_e_Å": -0.68, "other_bonds_since_the_reactants": "N81–H99 formed, and N85–H99 parted"}, {"state": "the path's end", "is": "a minimum", "energy_eV": -1.39, "lengths_Å": {"Si82–F119": 1.72, "F121–H120": 0.96, "O69–H122": 0.97, "F119–H120": 1.51, "F121–H122": 5.05, "Si82–O69": 3.47, "Si82–N85": 1.75}, "stiff_vibrations_per_cm": [1355, 2965, 3246, 3366, 3678], "bonded_neighbours_Å": {"O69": "H122 0.97, Si64 1.61", "Si82": "F117 1.59, F114 1.63, F115 1.70, F119 1.72, N85 1.75", "N85": "H118 1.03, Si73 1.73, Si82 1.75", "F119": "Si82 1.72", "H120": "F121 0.96", "F121": "H120 0.96", "H122": "O69 0.97"}, "bader_charges_e": {"O69": -1.5, "Si82": 3.27, "N85": -1.96, "F119": -0.84, "H120": 0.8, "F121": -0.82, "H122": 0.68}, "gap_eV": {"r²SCAN+rVV10": 4.46, "HSE06-D3(BJ)": 5.26}, "dipole_e_Å": -0.72, "other_bonds_since_the_reactants": "N81–H99 formed, and N85–H99 parted"}, {"state": "the surface after the step", "is": "a minimum", "lengths_Å": {"O69–H122": 0.99}, "stiff_vibrations_per_cm": [1552, 3093, 3275, 3528], "bonded_neighbours_Å": {"O69": "H122 0.99, Si64 1.59", "N85": "H118 1.01, H99 1.03, Si73 1.74", "H122": "O69 0.99"}, "bader_charges_e": {"O69": -1.56, "N85": -1.64, "H122": 0.71}, "gap_eV": {"r²SCAN+rVV10": 4.26, "HSE06-D3(BJ)": 4.93}, "band_edges_from_the_vacuum_eV": {"r²SCAN+rVV10": {"highest_filled": -5.26, "lowest_empty": -0.99}, "HSE06-D3(BJ)": {"highest_filled": -5.92, "lowest_empty": -0.99}}, "dipole_e_Å": 0.12}, {"state": "the first leaving gas", "is": "a molecule of HF", "lengths_Å": {"F121–H120": 0.92}, "stiff_vibrations_per_cm": [4058], "bonded_neighbours_Å": {"H120": "F121 0.92", "F121": "H120 0.92"}, "bader_charges_e": {"H120": 0.77, "F121": -0.77}, "homo_lumo_gap_eV": {"r²SCAN+rVV10": 9.72, "HSE06-D3(BJ)": 10.73}}, {"state": "the second leaving gas", "is": "a molecule of SiF₄", "lengths_Å": {"Si82–F119": 1.56}, "bonded_neighbours_Å": {"Si82": "F117 1.56, F115 1.56, F114 1.56, F119 1.56", "F119": "Si82 1.56"}, "bader_charges_e": {"Si82": 3.3, "F119": -0.82}, "homo_lumo_gap_eV": {"r²SCAN+rVV10": 10.5, "HSE06-D3(BJ)": 11.51}}]}, "structures": {"about": "Positions in Å of the reacting groups and the atoms that hold them, with the vacuum along +z. The minima and saddles are r²SCAN+rVV10's. The slab is periodic in its plane, so two bonded atoms may be printed a cell apart.", "the path's start": "Si64 3.85 3.39 13.77; O69 3.66 4.80 14.51; Si73 1.48 7.47 14.78; Si82 3.31 4.99 16.22; N85 2.29 6.44 15.86; F114 4.58 3.97 16.70; F115 2.21 3.79 16.35; F117 3.31 5.50 17.79; H118 2.09 6.84 16.77; F119 6.23 4.52 18.49; H120 5.46 4.48 17.93; F121 5.15 6.15 16.18; H122 5.48 6.11 15.26", "saddle 1": "Si64 3.86 3.37 13.78; O69 3.71 4.81 14.54; Si73 1.45 7.46 14.78; Si82 3.23 5.00 16.36; N85 2.24 6.42 15.88; F114 4.45 3.92 16.84; F115 2.14 3.79 16.33; F117 3.17 5.51 17.91; H118 2.01 6.85 16.78; F119 6.22 4.52 18.48; H120 5.42 4.42 17.96; F121 4.93 6.01 16.02; H122 4.72 5.61 15.07", "saddle 2": "Si64 3.68 3.46 13.55; O69 3.27 5.00 13.79; Si73 1.43 7.51 14.83; Si82 2.93 5.32 17.13; N85 2.24 6.63 16.07; F114 3.93 4.35 18.00; F115 2.39 4.07 16.25; F117 1.83 5.52 18.28; H118 1.98 7.27 16.82; F119 4.12 6.70 17.77; H120 4.73 6.26 16.95; F121 4.73 5.51 16.03; H122 3.82 5.45 14.46", "the path's end": "Si64 3.69 3.45 13.58; O69 3.35 5.02 13.73; Si73 1.39 7.55 14.82; Si82 3.00 5.63 17.12; N85 2.48 6.78 15.92; F114 4.47 4.95 16.92; F115 2.33 4.33 16.26; F117 2.14 5.25 18.41; H118 2.86 7.65 16.31; F119 3.77 6.90 17.98; H120 5.27 7.14 18.07; F121 6.21 7.34 18.10; H122 3.14 5.39 14.59"}, "notes_on_the_results": {"doubts": ["The path's start lies 1.62 eV above the adsorbed complex. No path up to it was converged, so a higher saddle may lie there.", "By the path's start, N85–H99 parted too. The equation doesn't show that, and the energies include it.", "At the path's end what is to leave is still bonded to an overfull atom (Si82–N85). No sound way on from there was found, so a higher saddle may follow.", "The search also met a form of this surface that is 0.3 eV lower in r²SCAN+rVV10, in which the dative NH₂ has passed a proton to a neighbouring NH₂. So the site as described, from which the energies count, is only metastable."]}, "run_times": ["r²SCAN+rVV10 relaxation in VASP, with the learned potential PET-MAD choosing the steps (114 atoms): 455 s on 16 vCPUs (AMD EPYC).", "r²SCAN+rVV10 single point in VASP, after a rough start in RPBE, 33 runs (114 to 122 atoms): 161 to 325 s each on 32 vCPUs (AMD EPYC, Intel Xeon).", "search for the lowest product with the learned potential PET-MAD and D3(BJ), 5 runs (116 to 122 atoms): 310 to 592 s each on 16 vCPUs (AMD EPYC, Intel Xeon).", "r²SCAN+rVV10 relaxation in VASP, with the learned potential PET-MAD choosing the steps, 27 runs (114 to 122 atoms): 148 to 1,353 s each on 32 vCPUs (AMD EPYC, Intel Xeon).", "r²SCAN+rVV10 relaxation of a molecule in VASP, with the learned potential PET-MAD choosing the steps, 4 runs (2 to 5 atoms): 54 to 136 s each on 8 vCPUs (AMD EPYC).", "r²SCAN+rVV10 single point of a molecule in VASP, after a rough start in RPBE, 4 runs (2 to 5 atoms): 82 to 115 s each on 8 vCPUs (AMD EPYC).", "relaxations with the learned potential PET-MAD and D3(BJ) (118 atoms): 1,255 s on 8 vCPUs (AMD EPYC).", "search for the step's paths with the learned potential PET-MAD and D3(BJ) (122 atoms): 7,211 s on 16 vCPUs (Intel Xeon).", "starts for a second search with the learned potential PET-MAD and D3(BJ) (122 atoms): 564 s on 8 vCPUs (AMD EPYC).", "searches for saddles and their ends with a learned potential, and not DFT (122 atoms): 185 s on one shared H100.", "single points on a second search's paths with the learned potential PET-MAD and D3(BJ) (122 atoms): 143 s on 4 vCPUs (Intel Xeon).", "r²SCAN+rVV10 search for saddles and their ends in VASP, with the learned potential PET-MAD choosing the steps, 2 runs (122 atoms): 4,674 to 7,900 s each on 32 vCPUs (AMD EPYC).", "first guesses at the step's saddles with the learned potential PET-MAD and D3(BJ) (120 atoms): 329 s on 16 vCPUs (AMD EPYC).", "relaxations with a learned potential, and not DFT (115 atoms): 32 s on one shared H100.", "checks of the proposed structures with the learned potential PET-MAD and D3(BJ) (120 atoms): 82 s on 8 vCPUs (Intel Xeon).", "rev-vdW-DF2 single point in VASP, after a rough start in RPBE, 8 runs (115 to 122 atoms): 141 to 249 s each on 16 vCPUs (AMD EPYC, Intel Xeon).", "RPBE single point in VASP, after a rough start in RPBE, 8 runs (115 to 122 atoms): 126 to 520 s each on 16 vCPUs (AMD EPYC, Intel Xeon).", "HSE06-D3(BJ) single point in VASP, after a rough start in RPBE, 8 runs (115 to 122 atoms): 222 to 754 s each on 32 vCPUs (AMD EPYC, Intel Xeon).", "rev-vdW-DF2 single point of a molecule in VASP, after a rough start in RPBE, 3 runs (2 to 5 atoms): 32 to 42 s each on 8 vCPUs (AMD EPYC).", "RPBE single point of a molecule in VASP, after a rough start in RPBE, 3 runs (2 to 5 atoms): 15 to 24 s each on 8 vCPUs (AMD EPYC).", "HSE06-D3(BJ) single point of a molecule in VASP, after a rough start in RPBE, 3 runs (2 to 5 atoms): 27 to 33 s each on 8 vCPUs (AMD EPYC).", "r²SCAN+rVV10 force constants by finite differences in VASP, 7 runs (115 to 122 atoms): 3,290 to 8,002 s each on 32 vCPUs (AMD EPYC, Intel Xeon).", "r²SCAN+rVV10 force constants by finite differences in VASP, 3 runs (2 to 5 atoms): 263 to 644 s each on 8 vCPUs (AMD EPYC).", "search for adsorbed complexes with the learned potential PET-MAD and D3(BJ), 3 runs (122 atoms): 1,127 to 1,280 s each on 16 vCPUs (AMD EPYC, Intel Xeon)."]}